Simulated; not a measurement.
{"formula": "CrRh2Zn", "space_group": "P4/mmm", "property": "magnetic ordering temperature, exchange couplings and magnons", "method": {"name": "r²SCAN linear response, with a classical Monte Carlo", "program": "The DFT code and UppASD 6.0.2"}, "notes": ["These values belong to the calculated collinear order, which may well not be the real one, and another order would have others.", "The spins are turned slightly, with all the electrons free to relax, and the energy is mapped on E = −Σ J e·e over pairs of unit vectors, so a positive J favours parallel spins.", "The model leaves out anisotropy, which can hold a collinear order against a small gain.", "The Curie–Weiss temperature is much rougher than an ordering temperature, and can have the wrong sign where couplings compete.", "A coupling's neighbours are the number of such pairs that an atom of its first site has, on average.", "The remaining notes are on the crystal's structure and ground state.", "r²SCAN puts the magnetic metals Cr, Fe and Co too low in energy beside many of their compounds, so one that has been made can seem unstable, most of all where that element is among its competing phases.", "r²SCAN can give a metal moments that are too large, or that the real one lacks, and can choose the wrong order."], "caution": "Some of these results are doubtful; see the notes after them.", "values": {"neel_temperature_K": null, "mean_field_temperature_K": null, "curie_weiss_temperature_K": -291, "model_keeps_the_order": false, "magnon_bandwidth_meV": null, "mean_spins_with_what_they_induce_μB": {"Cr": 2.58}, "chief_couplings": [{"pair": "Cr–Cr", "distance_Å": 3.0, "neighbours": 2, "spins": "opposed", "J_meV": -19.8}, {"pair": "Cr–Cr", "distance_Å": 3.0, "neighbours": 2, "spins": "parallel", "J_meV": -4.7}, {"pair": "Cr–Cr", "distance_Å": 4.25, "neighbours": 4, "spins": "opposed", "J_meV": -3.5}, {"pair": "Cr–Cr", "distance_Å": 5.97, "neighbours": 2, "spins": "opposed", "J_meV": -4.8}, {"pair": "Cr–Cr", "distance_Å": 6.01, "neighbours": 2, "spins": "parallel", "J_meV": 6.9}, {"pair": "Cr–Cr", "distance_Å": 6.01, "neighbours": 2, "spins": "parallel", "J_meV": 3.1}, {"pair": "Cr–Cr", "distance_Å": 6.68, "neighbours": 4, "spins": "parallel", "J_meV": -1.1}, {"pair": "Cr–Cr", "distance_Å": 6.68, "neighbours": 4, "spins": "opposed", "J_meV": -0.6}, {"pair": "Cr–Cr", "distance_Å": 7.32, "neighbours": 8, "spins": "parallel", "J_meV": 1.1}, {"pair": "Cr–Cr", "distance_Å": 9.01, "neighbours": 2, "spins": "parallel", "J_meV": 2.1}, {"pair": "Cr–Cr", "distance_Å": 9.01, "neighbours": 2, "spins": "opposed", "J_meV": -0.1}]}, "structure": {"cell": {"a": 3.003, "c": 5.965}, "sites": [["Cr", "1a", 0, 0, 0], ["Rh", "2h", 0.5, 0.5, 0.2475], ["Zn", "1b", 0, 0, 0.5]], "relaxed_in": "r²SCAN", "starting_structure": "a calculated one from the Alexandria database"}, "ground_state": {"method": "r²SCAN", "program": "dft", "energy_above_hull_meV_per_atom": 12, "magnetic_order": "antiferromagnetic"}, "notes_on_the_results": {"notes": ["In this calculation it is a metal.", "All of one atom's couplings add up to: Cr +94.9 meV. In such a sum each counts as positive where it favours this order. The model fades them out between 12 and 24 Å, and each sum is of the faded ones, though the chief couplings are given whole. Pairs that the crystal's symmetry relates have different couplings in this order, which no Heisenberg model on a rigid lattice would give. One cause may be that the order strains the cell, so that the pairs' lengths differ from those listed by up to 0.10 Å. The couplings are therefore averaged for all but the magnons, and then add up to: Cr +59.4 meV. In the model, parallel spins lie 67 meV per spin above this order, with the structure held.", "Cooling periodic samples in UppASD finds nothing that counts as another order, but minimising the model's energy in our own scripts finds a coplanar state, such as a spiral, 0.08 meV per spin below this order. That gain is 0.3% of that state's energy. In that state the Cr–Cr pairs at 3.00 Å that are opposed in this order have a mean cosine of +1.00, and the Cr–Cr pairs at 3.00 Å that are parallel in this order have a mean cosine of −0.97.", "In a classical Monte Carlo (UppASD) a sample that wasn't shaped for the lower state orders at 145 K, against 230 K in mean field. Since that state isn't the collinear order that was calculated, neither of its temperatures is given as a value. Couplings from small turns may not hold so far from the calculated order, so they suggest only that turning some spins would lower it. In one direction its order has next to no stiffness, since its layers or chains are hardly coupled or since couplings cancel, and a lone layer or chain of such spins never quite orders. So the Monte Carlo's figure is only an estimate: the temperature at which the order spreads across the finite sample that was simulated, or across one of its layers. Whether and where the real crystal orders would depend on its anisotropy and on quantum fluctuations, which are left out.", "The response is on a k-mesh of 864 points, with a smearing of 0.1 eV.", "A metal's distant couplings converge slowly. In our test on 142 metals of up to 16 atoms, by the force theorem, a k-mesh 1.5 times as fine, with the couplings faded out by 36 Å, changed the mean-field temperature by a median 1%. It changed those stiffnesses and magnon speeds that we would give as values by a median 3%, and one in ten by over 14%, and it reversed the order's stability against small turns in 9 of the metals.", "The remaining notes are on the crystal's structure and ground state.", "The crystal lies 12 meV per atom above another structure of this formula, one built by analogy in space group Fm-3m.", "In its magnetic order, a distortion strains the crystal by up to 1.7%, which is averaged out in the structure that is given."]}, "run_times": {"this_property": ["r²SCAN single point (8 atoms, 168 k-points, spin-polarised, light settings): 9 s on 4 vCPUs (AMD EPYC).", "r²SCAN single point with exchange couplings (8 atoms, 864 k-points, spin-polarised): 6.3 min on 8 vCPUs (Intel Xeon).", "UppASD, classical Heisenberg Monte Carlo temperature scan with the model's ground state and spin waves (2 spins and 1,050 couplings per cell, supercells of some thousands of spins): 8.9 min on 2 vCPUs (AMD EPYC).", "Together these used 68 vCPU-minutes."]}}